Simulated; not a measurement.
{"formula": "Y5AsTe4", "space_group": "I4/mmm", "property": "orbital make-up of the electronic states", "method": {"name": "r²SCAN+rVV10, with Löwdin's projections of the states", "program": "our DFT code", "known_error": "In our tests on 61 crystals, our DFT code and VASP agreed within 0.05 eV on a centre and 1 point on a share nine times in ten, but another choice of orbitals often changes a share by 10 to 60% of itself, and typically moves a centre by 0.1 eV, or by 0.3 for an early metal's d and 0.7 for a metal's p."}, "notes": ["Our DFT code projects the states on free atoms' orbitals, made orthogonal by Löwdin's method, and our own script averages over energy, so counts and shares are approximate.", "A shell's centre is the mean energy of the middle 80% of its filled states, over all its element's atoms, and its marks are the means around their 10% and 90% points. Its count includes its share of the bonds, so a formally empty shell has one too.", "Energies are from the Fermi level, and states are counted down to −17 eV. A shell may have gaps between its marks, so its centre is a mean and needn't be a level. Weight in a distant band can pull a mark far out, and the centre too.", "Densities of states are of both spins, and are converged to about 5%, except beside narrow peaks and in dips. Those at the Fermi level are averaged over about 0.1 eV, so beside a steep edge they take in its tail.", "The rest of the states lies in shells that aren't named, such as most elements' outer s, or in no orbital, as between the atoms. Most metals' empty p shells aren't projected on, so their neighbours' counts and shares take in part of that weight.", "The d shell of Y is wide enough to take in part of the neighbours' states, so its weight in the filled states and at the Fermi level can be too high.", "These states are calculated without spin–orbit coupling, which would split Te 5p."], "values": {"filled_shells": {"Y 4d": {"electrons_per_atom": 2.2, "centre_eV": null, "lower_mark_eV": null, "upper_mark_eV": -0.3}, "As 4s": {"electrons_per_atom": 1.5, "centre_eV": -11.35, "lower_mark_eV": -11.6, "upper_mark_eV": -11.1}, "As 4p": {"electrons_per_atom": 4.0, "centre_eV": -3.3, "lower_mark_eV": -4.6, "upper_mark_eV": -2.5}, "Te 5s": {"electrons_per_atom": 1.6, "centre_eV": -12.66, "lower_mark_eV": -13.1, "upper_mark_eV": -12.1}, "Te 5p": {"electrons_per_atom": 4.5, "centre_eV": -4.34, "lower_mark_eV": -5.7, "upper_mark_eV": -3.2}}, "states_at_the_fermi_level_per_eV_per_atom": 0.4, "mean_states_per_eV_per_atom_in_ranges_from_the_fermi_level": {"−1.5 to 0 eV": 0.27, "−0.3 to 0 eV": 0.38, "0 to 0.3 eV": 0.41, "0 to 1.5 eV": 0.72}, "shares_at_the_fermi_level_percent": {"Y 4d": 82, "Te 5p": 8, "As 4p": 1, "Te 5s": 1, "the rest": 7}, "states_at_the_fermi_level_per_eV_per_atom_of_its_element": {"Y 4d": 0.66, "As 4s": 0.004, "As 4p": 0.053, "Te 5s": 0.006, "Te 5p": 0.084}}, "structure": {"cell": {"a": 4.24, "c": 31.24}, "sites": [["Y", "2a", 0, 0, 0], ["Y", "4e", 0, 0, 0.2111], ["Y", "4e", 0, 0, 0.4118], ["As", "2b", 0, 0, 0.5], ["Te", "4e", 0, 0, 0.1021], ["Te", "4e", 0, 0, 0.3095]], "relaxed_in": "r²SCAN+rVV10", "starting_structure": "a calculated one from the Alexandria database"}, "ground_state": {"method": "r²SCAN+rVV10", "program": "our DFT code", "energy_above_hull_meV_per_atom": 35, "magnetic_order": "none"}, "notes_on_the_results": {"notes": ["Part of Y 4d lies far down, among the s bands, which pull its lower mark down to −9.0 eV, and can pull its centre too, which comes out at −3.20 eV, so neither is given as a value.", "Within 1.5 eV of the Fermi level the density of states, per eV and atom and averaged over about 0.1 eV, is highest (1.30) at +1.40 eV. Within 1.5 eV of the Fermi level it is lowest (0.021) at the lower end of that range."]}, "run_times": {"this_property": ["Our DFT code, r²SCAN+rVV10 single point with density of states (10 atoms, 9×9×9 k-mesh, 16×16×16 k-mesh for the density of states): 46 s on 16 vCPUs (AMD EPYC)."]}}